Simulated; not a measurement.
{"material": "amorphous SiO₂/largely crystalline HfO₂ with an oxide layer of 75% Ho and 25% Nb", "family": "dipole layers between amorphous silica and largely crystalline hafnia", "design": {"dopant": "Nb", "codopant": "Ho", "share": 75}, "added_cations_1e14_per_cm2": {"Ho": 5.44, "Nb": 1.81}, "method": "Learned potentials made this structure. NEP89 quenched the two films, and PET-MAD relaxed them, and then, with every mass set to 25 u, melted the middle of the stack at 5000 K, held it at 3200 K for 4.5 ps, cooled it to 1400 K in 9 ps and then to 100 K, and relaxed it. r²SCAN in our DFT code at 500 eV (PAW, Γ point, dipole correction) then relaxed it for up to 12 steps, towards 0.12 eV/Å. Atoms tagged 0 stayed where the potentials put them, and those tagged 2 moved as one body. The undoped stacks' and crystalline oxides' values were calculated beforehand in our DFT code, with the same PAW files. A threshold shift is the vacuum step of a blank, which is the same stack with a layer of HfO₂, less this stack's. The learned potential is poor for open 4f shells, so it melted Y in place of Ho, and only the DFT relaxation tells the two apart. There Ho is trivalent, with its 4f electrons held in the core, so their levels are left out of the gap.", "check_against_measurements": "This method missed its check: for six elements, differences between mean shifts were 0.32 V off, where 0.25 was allowed and predicting no change gives 0.44. That supports a large change's direction, and not its size. The other quantities are unchecked. No measured shift was compared for Ho. No measured shift was compared for Nb.", "limits": "There is no silicon channel, gate metal or fixed charge, and the layer was put at the interface by hand. The potentials have no explicit long-range electrostatics. PET-MAD's energies favour large dipoles more than r²SCAN's do, so it probably exaggerates differences between layers. The slab's free faces can set its gap. The melt's height is fixed by an assumed volume for each oxide, which the added thickness mostly repeats.", "note": "This is one small glass. Its step scatters from glass to glass by 0.6 to 1.2 V, depending on the layer, so only the mean of many is a prediction. A state's shares are as our DFT code divides it among the atoms, and another division would give other shares.", "caution": "Some of these results are doubtful; see the notes after them.", "zero_of_the_shifts": "The blank only adds HfO₂ to HfO₂, which should shift nothing, yet its vacuum step lies 0.26 ± 0.05 V from that of the stack with no layer, for an unknown cause. So the zero of these shifts is unsure by about that much, and those from the blank were mostly more negative than the measured ones.", "threshold_shift_of_all_cells_V": {"mean": -0.393, "standard_error": 0.077, "cells": 127, "mean_from_the_stack_with_no_layer": -0.137}, "r2SCAN": {"vacuum_step_hafnia_less_silica_eV": -0.864, "slab_gap_eV": 3.39, "highest_filled_state_shares": {"O": 0.95, "Si": 0.0, "Hf": 0.04, "Ho": 0.01, "Nb": 0.0}, "lowest_empty_state_shares": {"O": 0.31, "Si": 0.0, "Hf": 0.05, "Ho": 0.02, "Nb": 0.62}, "threshold_shift_V": -0.104, "largest_force_left_eV_per_angstrom": 0.069, "dopants": {"Ho": {"effective_coordination_number": 5.02, "oxygen_bond_angstrom": 2.234, "share_of_its_oxygens_on_Si": 0.48, "share_of_its_oxygens_on_Hf": 0.61}, "Nb": {"effective_coordination_number": 5.19, "oxygen_bond_angstrom": 1.94, "share_of_its_oxygens_on_Si": 0.2, "share_of_its_oxygens_on_Hf": 0.7}}, "Si_O_Si_bridges": 41, "oxygens_on_one_Si": 14, "O_O_bonds": 0}, "structure_from_the_learned_potentials": {"cell_angstrom": [10.5, 10.5, 30.0], "elements": "O O O Si O O Si O O Si Si Si O O Si Si O Si O Si O Si Si Si O O Si O Si O O O Si Si O O Si O O Si O O Si O O O O O O O O O O Si O Si Si O O Si O O O O O O O O Si O O O O Hf Hf O O O O O O O O Hf Hf O O Hf O O O Hf O O O O Hf Hf O O O O Hf O Hf O O O Hf O Hf Hf O O O O O Hf Hf Hf O O O Hf Hf O O Hf O Hf O O O Hf O Hf O O O O Hf O Hf O Ho Ho Ho O Ho O O O O Ho Nb O O Nb O O O O Ho O O O", "tags": "0110111100111100010000100000110111010111101111010000110011100111100010102121122122212112121111111122221112222122121112211221221112222211211222111111111111111111111111", "positions_angstrom": [[9.99, 1.163, 5.66], [3.819, 6.543, 13.601], [2.242, 8.432, 12.922], [6.334, 0.602, 7.45], [10.204, 8.292, 9.604], [6.888, 4.421, 14.863], [7.411, 2.872, 14.634], [3.146, 0.07, 11.539], [8.33, 4.993, 8.153], [7.31, 4.896, 9.417], [1.237, 2.77, 9.129], [3.06, 9.889, 13.008], [8.7, 10.397, 10.654], [1.058, 3.505, 10.6], [10.016, 8.405, 8.041], [2.273, 7.023, 7.27], [2.165, 5.665, 6.372], [7.898, 6.86, 11.831], [5.89, 4.426, 8.736], [10.462, 2.546, 6.45], [2.137, 4.033, 8.442], [7.879, 7.685, 6.227], [3.912, 3.582, 17.003], [8.198, 4.75, 6.536], [9.816, 9.944, 7.54], [5.176, 10.099, 6.898], [4.969, 8.501, 7.12], [7.59, 0.715, 6.432], [2.857, 7.015, 12.351], [7.389, 6.261, 10.363], [8.616, 7.689, 7.665], [6.547, 7.485, 12.601], [1.646, 4.176, 11.978], [9.754, 9.202, 10.856], [2.608, 6.528, 8.795], [7.904, 3.744, 10.415], [9.007, 10.452, 6.215], [5.026, 6.338, 16.387], [2.597, 9.163, 9.446], [7.127, 0.167, 10.42], [5.818, 3.873, 12.019], [3.49, 7.952, 6.676], [6.118, 9.059, 12.676], [8.549, 5.798, 12.818], [6.729, 1.572, 11.068], [6.383, 1.689, 14.922], [8.546, 9.016, 5.463], [3.018, 3.611, 12.674], [6.987, 0.029, 8.815], [0.841, 7.789, 7.32], [8.214, 6.169, 5.693], [1.482, 3.083, 6.089], [0.606, 3.709, 13.149], [7.113, 3.034, 11.646], [6.249, 7.796, 6.382], [5.566, 3.624, 7.338], [3.54, 7.804, 9.492], [7.084, 9.926, 13.615], [1.903, 1.301, 9.513], [2.477, 4.132, 6.857], [10.492, 2.224, 8.032], [7.989, 2.863, 13.059], [6.156, 9.584, 11.15], [0.655, 10.006, 11.155], [3.796, 3.608, 15.389], [5.664, 2.043, 7.65], [4.088, 3.887, 6.709], [4.992, 8.235, 8.709], [2.037, 10.407, 10.356], [6.736, 4.058, 6.289], [3.771, 7.356, 11.037], [9.41, 3.754, 6.106], [3.526, 0.372, 22.523], [0.825, 0.645, 20.144], [2.114, 5.628, 23.008], [7.263, 2.274, 20.914], [8.219, 8.023, 18.193], [8.735, 2.13, 24.487], [8.737, 9.126, 24.489], [1.897, 5.828, 20.887], [0.999, 0.379, 22.722], [6.25, 3.88, 22.723], [0.677, 9.129, 24.534], [4.14, 0.522, 18.201], [10.03, 0.378, 24.115], [10.467, 0.879, 18.312], [7.928, 0.344, 18.827], [2.115, 9.128, 23.008], [6.808, 5.904, 18.376], [8.736, 5.63, 24.49], [2.317, 10.262, 18.698], [9.276, 4.035, 20.403], [8.226, 3.552, 18.766], [3.449, 7.591, 18.754], [7.349, 5.159, 20.818], [4.89, 9.912, 19.867], [0.957, 5.514, 17.07], [4.145, 7.761, 15.354], [8.778, 7.373, 22.53], [3.485, 9.126, 24.481], [8.778, 0.374, 22.532], [0.676, 2.129, 24.536], [0.608, 7.336, 20.433], [2.038, 8.915, 20.926], [1.941, 8.592, 17.496], [6.251, 0.381, 22.722], [3.525, 3.876, 22.524], [0.997, 3.878, 22.72], [4.778, 7.378, 24.11], [2.525, 0.455, 14.056], [7.366, 9.129, 23.015], [2.113, 2.129, 23.007], [3.5, 9.301, 16.437], [5.924, 2.129, 24.536], [4.579, 4.592, 19.919], [5.632, 0.175, 16.969], [10.193, 2.278, 20.545], [4.778, 0.377, 24.108], [10.03, 3.878, 24.114], [4.75, 5.987, 18.431], [2.259, 1.906, 20.762], [1.0, 7.378, 22.722], [6.251, 7.38, 22.724], [6.3, 3.581, 19.536], [4.778, 3.878, 24.109], [5.925, 5.628, 24.537], [0.855, 3.74, 15.991], [6.695, 0.402, 20.308], [3.247, 2.194, 17.516], [7.365, 2.13, 23.014], [3.483, 2.126, 24.478], [3.485, 5.63, 24.479], [0.678, 5.627, 24.534], [10.03, 7.378, 24.114], [6.184, 8.395, 15.575], [7.561, 7.087, 19.985], [3.527, 7.374, 22.523], [0.934, 7.039, 18.494], [9.601, 5.846, 16.196], [8.775, 3.877, 22.532], [7.366, 5.629, 23.016], [5.925, 9.131, 24.536], [3.992, 8.301, 20.523], [7.312, 9.001, 20.873], [2.482, 3.914, 19.995], [4.888, 4.597, 13.704], [9.524, 4.632, 14.268], [8.988, 8.109, 11.778], [9.798, 2.721, 17.443], [9.512, 6.178, 20.248], [5.381, 1.762, 19.313], [5.497, 7.087, 20.096], [2.244, 6.978, 16.155], [7.42, 6.588, 16.445], [9.282, 9.663, 18.104], [0.14, 9.142, 16.901], [1.796, 5.835, 11.963], [6.763, 10.309, 15.524], [2.991, 4.778, 17.755], [8.794, 2.804, 15.481], [5.387, 3.888, 17.59], [8.384, 10.272, 16.296], [2.086, 2.562, 14.454], [4.589, 9.244, 13.41], [0.411, 4.26, 18.73], [10.206, 9.23, 19.809]]}, "structure_after_r2SCAN": {"cell_angstrom": [10.5, 10.5, 30.0], "elements": "O O O Si O O Si O O Si Si Si O O Si Si O Si O Si O Si Si Si O O Si O Si O O O Si Si O O Si O O Si O O Si O O O O O O O O O O Si O Si Si O O Si O O O O O O O O Si O O O O Hf Hf O O O O O O O O Hf Hf O O Hf O O O Hf O O O O Hf Hf O O O O Hf O Hf O O O Hf O Hf Hf O O O O O Hf Hf Hf O O O Hf Hf O O Hf O Hf O O O Hf O Hf O O O O Hf O Hf O Ho Ho Ho O Ho O O O O Ho Nb O O Nb O O O O Ho O O O", "tags": "0110111100111100010000100000110111010111101111010000110011100111100010102121122122212112121111111122221112222122121112211221221112222211211222111111111111111111111111", "positions_angstrom": [[9.99, 1.163, 5.66], [3.746, 6.307, 13.428], [2.136, 8.235, 12.804], [6.334, 0.602, 7.45], [10.158, 8.287, 9.608], [6.696, 4.141, 14.789], [7.2, 2.595, 14.516], [3.054, -0.002, 11.55], [8.33, 4.993, 8.153], [7.31, 4.896, 9.417], [1.237, 2.73, 9.078], [2.929, 9.69, 12.953], [8.574, 10.305, 10.752], [0.926, 3.429, 10.505], [10.016, 8.405, 8.041], [2.273, 7.023, 7.27], [2.165, 5.665, 6.372], [7.867, 6.786, 11.841], [5.89, 4.426, 8.736], [10.462, 2.546, 6.45], [2.137, 4.033, 8.442], [7.879, 7.685, 6.227], [3.634, 3.027, 16.785], [8.198, 4.75, 6.536], [9.816, 9.944, 7.54], [5.176, 10.099, 6.898], [4.969, 8.501, 7.12], [7.59, 0.715, 6.432], [2.803, 6.858, 12.212], [7.432, 6.241, 10.338], [8.616, 7.689, 7.665], [6.448, 7.372, 12.47], [1.548, 4.081, 11.858], [9.688, 9.152, 10.884], [2.608, 6.528, 8.795], [7.814, 3.7, 10.408], [9.007, 10.452, 6.215], [4.837, 5.871, 16.041], [2.568, 9.136, 9.432], [7.022, 0.102, 10.42], [5.682, 3.804, 12.006], [3.49, 7.952, 6.676], [5.966, 8.913, 12.539], [8.421, 5.707, 12.863], [6.567, 1.515, 10.998], [6.159, 1.416, 14.692], [8.546, 9.016, 5.463], [2.875, 3.432, 12.548], [6.987, 0.029, 8.815], [0.841, 7.789, 7.32], [8.214, 6.169, 5.693], [1.482, 3.083, 6.089], [0.467, 3.628, 12.975], [6.959, 2.969, 11.579], [6.249, 7.796, 6.382], [5.566, 3.624, 7.338], [3.538, 7.799, 9.468], [6.971, 9.749, 13.455], [1.915, 1.267, 9.474], [2.477, 4.132, 6.857], [10.492, 2.224, 8.032], [7.854, 2.719, 12.96], [5.982, 9.515, 11.043], [0.578, 10.012, 11.12], [3.546, 3.056, 15.175], [5.664, 2.043, 7.65], [4.088, 3.887, 6.709], [4.992, 8.235, 8.709], [1.984, 10.376, 10.33], [6.736, 4.058, 6.289], [3.78, 7.303, 10.986], [9.41, 3.754, 6.106], [3.262, -0.268, 22.182], [0.551, 0.052, 19.854], [1.85, 4.988, 22.667], [7.022, 1.661, 20.588], [7.959, 7.499, 17.885], [8.47, 1.49, 24.146], [8.472, 8.486, 24.148], [1.578, 5.17, 20.559], [0.734, -0.261, 22.382], [5.986, 3.24, 22.382], [0.412, 8.489, 24.194], [3.817, -0.021, 17.93], [9.766, -0.262, 23.774], [10.194, 0.293, 18.015], [7.626, -0.259, 18.563], [1.85, 8.488, 22.667], [6.579, 5.374, 18.02], [8.471, 4.99, 24.149], [1.991, 9.731, 18.461], [9.011, 3.477, 20.084], [7.971, 2.974, 18.455], [3.211, 7.005, 18.444], [7.084, 4.548, 20.486], [4.621, 9.293, 19.475], [0.738, 5.025, 16.813], [4.017, 7.435, 15.202], [8.514, 6.733, 22.189], [3.22, 8.486, 24.14], [8.514, -0.266, 22.191], [0.412, 1.489, 24.195], [0.327, 6.735, 20.159], [1.789, 8.26, 20.594], [1.66, 8.069, 17.24], [5.986, -0.259, 22.381], [3.261, 3.236, 22.184], [0.733, 3.238, 22.379], [4.514, 6.738, 23.769], [2.32, 0.152, 14.049], [7.102, 8.489, 22.674], [1.848, 1.489, 22.666], [3.328, 8.893, 16.368], [5.66, 1.489, 24.195], [4.318, 4.007, 19.588], [5.347, -0.075, 16.666], [9.966, 1.744, 20.152], [4.513, -0.263, 23.767], [9.766, 3.238, 23.773], [4.529, 5.425, 18.114], [1.996, 1.303, 20.469], [0.735, 6.738, 22.381], [5.987, 6.74, 22.384], [6.035, 2.972, 19.242], [4.514, 3.238, 23.768], [5.66, 4.988, 24.196], [0.617, 3.271, 15.716], [6.388, -0.201, 20.01], [2.905, 1.738, 17.436], [7.1, 1.49, 22.674], [3.219, 1.486, 24.137], [3.221, 4.99, 24.138], [0.414, 4.987, 24.193], [9.766, 6.738, 23.773], [6.017, 8.086, 15.411], [7.304, 6.504, 19.64], [3.263, 6.734, 22.182], [0.714, 6.515, 18.233], [9.406, 5.424, 15.99], [8.511, 3.237, 22.191], [7.101, 4.989, 22.676], [5.66, 8.491, 24.195], [3.756, 7.694, 20.2], [7.008, 8.381, 20.549], [2.237, 3.291, 19.66], [4.665, 4.323, 13.724], [9.318, 4.273, 14.114], [8.987, 8.008, 11.801], [9.61, 2.187, 17.214], [9.223, 5.606, 19.87], [5.074, 1.186, 19.081], [5.245, 6.473, 19.78], [2.057, 6.552, 15.882], [7.222, 6.152, 16.144], [9.03, 9.136, 17.806], [-0.143, 8.541, 16.589], [1.743, 5.715, 11.77], [6.578, 10.032, 15.345], [2.761, 4.296, 17.445], [8.573, 2.458, 15.338], [5.136, 3.322, 17.296], [8.224, 10.02, 16.082], [1.818, 2.25, 14.17], [4.465, 9.066, 13.316], [0.193, 3.728, 18.414], [9.932, 8.66, 19.53]]}, "notes_on_the_results": {"known_limit": "Where our DFT code holds a lanthanide's 4f shell in the core, it uses pslibrary's PAW files with an added f projector. That projector was set by agreement with VASP, so a repeat in VASP isn't wholly independent. "}, "run_times": ["melt and quench of 2 cells with the learned potential PET-MAD, 64 runs (166 atoms): 2,017 to 4,886 s each on 4 vCPUs (AMD EPYC, Intel Xeon).", "r²SCAN relaxation in our DFT code, 128 runs (166 atoms): 128 to 1,450 s each on 16 vCPUs (AMD EPYC, Intel Xeon).", "HSE06 single point in our DFT code, 4 runs (166 atoms): 413 to 630 s each on 16 vCPUs (AMD EPYC)."]}